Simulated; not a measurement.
{"reaction": "Sb(NEt2)3 + NH3 → Sb(NH2)(NEt2)2 + HNEt2", "what": "Exchange of NEt2 in tris(diethylamido)antimony with NH3, in the gas", "ligands": {"NEt2": "diethylamido", "NH2": "amido"}, "about": "Each species is calculated as one uncharged molecule in vacuum, in its lowest form found, whatever its form in a real solid, liquid or vapour. Molecules are chosen to fill series, and some have never been made.", "series": ["Exchange of NEt2 in M(NEt2)3 with NH3, in the gas", "Exchange of X in SbX3 with NH3, in the gas"], "method": {"program": "The DFT code, in Gaussian basis sets, with all electrons and scalar relativity (X2C).", "structures": "Shapes, conformers and spins were searched with the learned potential OrbMol-v2. The lowest few of each spin were then relaxed in PBE0-D3(BJ), which also gave the harmonic vibrations. That used x2c-TZVPPall on C and H, and the energies' basis on other atoms.", "energies": "Single points on those structures, each with a search for lower electronic states, in x2c-TZVPPall (quadruple zeta from K on) with added diffuse functions, and with no counterpoise correction. Open shells are unrestricted, and so is a singlet where that lowers it. Each species has the spin that is lowest in ωB97M-V, which is the main method. ωB97M(2) is a double hybrid.", "CCSD(T)": "On restricted Hartree–Fock orbitals, in x2c-TZVPPall, plus MP2's change on going to x2c-QZVPPall with added diffuse functions. Hf to Hg instead have cc-pwCVTZ-PP and cc-pwCVQZ-PP, with core potentials. The valence is correlated, with any shells just under it, and the rest is frozen. It isn't extrapolated to a complete basis.", "thermal_terms": "An ideal gas at 1 bar, of rigid rotors with PBE0-D3(BJ)'s unscaled harmonic vibrations. The entropy of modes under about 100 cm⁻¹ is damped by Grimme's formula. Only one conformer counts, so entropies and free energies of floppy molecules are rough. All the methods share these terms, and the spin–orbit shift.", "charges_and_bond_orders": "Intrinsic charges and spin populations come from the DFT code's own form of intrinsic atomic orbitals, and bond orders are Wiberg–Mayer indices in similar orbitals.", "spin_orbit_coupling": "Its shift is that of self-consistent two-component PBE0, in a triple-zeta basis with spin–orbit core potentials on heavy atoms. A light degenerate radical has its first-order lowering instead, and a free F, Cl or Br atom has its hydride's shift plus that lowering (an atom's from the DFT code's built-in PBE atom)."}, "check_against_measurements": "This reaction counts as unchecked, as the check had too few cases like it. On 30 measured exchange enthalpies (nearly all the mean, per ligand, of replacing all of a centre's halides, methyls or hydrides with HF or water), ωB97M-V is off by a mean of 5 kJ/mol (11%), and passes the marks that were set beforehand.", "check_of_the_search": "Of 139 random reactions that were searched again, with 2.5 times the effort and other random starts, 0 of 263 species and 2 of 32 saddles came out over 4 kJ/mol lower. The largest fall in a barrier was 41 kJ/mol (13%). The reaction enthalpies moved by a mean of 0.1 kJ/mol (0.04%). That leaves out 1 whose repeat hadn't ended.", "products_less_reactants": {"enthalpy_at_298_K_kJ_per_mol": {"ωB97M-V": 1.9, "PBE0-D3(BJ)": 0.8, "r²SCAN-D4": -1.5, "ωB97M(2)": 2.8, "CCSD(T)": 4.2}, "agreement": "The 5 values leave its sign open, as at least one is within 4 kJ/mol of zero. They span 6 kJ/mol.", "its_parts_kJ_per_mol": {"ωB97M-V electronic energy": 1.4, "spin–orbit shift": 0.1, "PBE0-D3(BJ) zero-point energy": 4.3, "heating to 298 K": -3.8}, "PBE0-D3(BJ)_entropy_at_298_K_J_per_mol_K": 41, "ωB97M-V_Gibbs_energy_at_1_bar_kJ_per_mol": {"298 K": -10, "500 K": -21, "700 K": -32}, "D3(BJ)_dispersion's_part_of_PBE0's_value_kJ_per_mol": 20.6}, "barrier": {"path": "One step, in the reactant's spin, in which one molecule of the co-reactant binds to the centre, and passes a hydrogen to the leaving ligand's donor atom. No other mechanism was searched, and one may be faster. Any complex of the two reactants isn't calculated here. Where a Lewis acid meets a base such as NH3 or H2O, the barrier from their complex can be higher by 100 kJ/mol or more.", "search": "It's the lowest found in 48 tries with the learned potential OrbMol-v2, refined in PBE0-D3(BJ). Only the potential's own saddle, which lies close by, was followed downhill to both sides.", "check_against_measurements": "This kind of step is unchecked, as the check had no such case. A check on 9 measured activation energies (of β-hydride elimination from alkyls of B, Al and Ga, and of the decay of SiH4, Si2H6 and GeH4) missed its marks, as only 5 gave a saddle in PBE0. With ωB97M-V added for such saddles, 9 of the same cases give one, and ωB97M-V is off by a mean of 10 kJ/mol (6.3%), and most on Si2H6, whose saddle lies under its products. Its changes between like molecules are 83% off, and too few are clear for a verdict.", "from_the_separate_reactants_to_the_saddle_without_tunnelling": {"enthalpy_at_298_K_kJ_per_mol": {"ωB97M-V": 77.6, "PBE0-D3(BJ)": 64.8, "r²SCAN-D4": 59.1, "ωB97M(2)": 79.0}, "agreement": "The 4 values agree on its sign. They span 20 kJ/mol, or 26% of ωB97M-V's.", "its_parts_kJ_per_mol": {"ωB97M-V electronic energy": 85.1, "spin–orbit shift": 0.1, "PBE0-D3(BJ) zero-point energy": -2.1, "heating to 298 K": -5.4}, "PBE0-D3(BJ)_entropy_at_298_K_J_per_mol_K": -170, "ωB97M-V_Gibbs_energy_at_1_bar_kJ_per_mol": {"298 K": 128, "500 K": 161, "700 K": 193}, "D3(BJ)_dispersion's_part_of_PBE0's_value_kJ_per_mol": -18.2}, "saddle_in_PBE0-D3(BJ)": {"imaginary_wavenumber_cm⁻¹": 1028, "breaking": [{"bond": "N–H", "length_Å": 1.383, "order": 0.38}, {"bond": "Sb–N", "length_Å": 2.225, "order": 0.56}], "forming": [{"bond": "N–H", "length_Å": 1.205, "order": 0.51}, {"bond": "Sb–N", "length_Å": 2.457, "order": 0.36}], "moving_hydrogen's_intrinsic_charge_e": 0.28, "centre's_intrinsic_charge_e": 1.1, "atoms_Å": "Sb 0.000 0.000 0.000; C 3.182 1.744 2.245; C 2.213 1.649 1.077; N 1.901 0.280 0.694; C 3.027 -0.465 0.167; C 3.607 0.049 -1.143; H 2.812 1.176 3.101; H 4.174 1.367 1.990; H 3.299 2.786 2.550; H 1.278 2.136 1.358; H 2.618 2.229 0.234; H 3.820 -0.477 0.926; H 2.728 -1.506 0.048; H 2.840 0.066 -1.920; H 4.008 1.059 -1.038; H 4.424 -0.593 -1.480; C -2.383 -2.494 -0.244; C -1.590 -2.452 1.045; N -0.203 -2.050 0.842; C 0.652 -2.399 1.975; C 1.124 -3.841 1.912; H -3.404 -2.824 -0.044; H -1.933 -3.183 -0.962; H -2.442 -1.509 -0.715; H -2.060 -1.759 1.754; H -1.605 -3.443 1.511; H 0.106 -2.217 2.907; H 1.510 -1.725 1.983; H 1.709 -4.014 1.006; H 0.288 -4.544 1.910; H 1.752 -4.074 2.773; C -1.221 0.226 4.107; C -0.267 0.779 3.057; N -0.805 0.836 1.721; C -1.948 1.694 1.526; C -1.693 3.174 1.782; H -2.104 0.857 4.226; H -1.564 -0.775 3.837; H -0.726 0.167 5.079; H 0.634 0.164 3.026; H 0.073 1.772 3.393; H -2.799 1.370 2.143; H -2.282 1.575 0.488; H -0.892 3.544 1.137; H -2.592 3.761 1.581; H -1.403 3.363 2.818; N 0.790 -1.847 -1.414; H 0.276 -2.335 -0.226; H 0.195 -1.896 -2.233; H 1.734 -2.033 -1.728"}}, "rates": {"method": "Transition-state theory for this one path, with no tunnelling or recrossing, for a free precursor molecule in 100 Pa of the co-reactant. It's capped where the step or its reverse would outrun the collisions of hard spheres 5 Å across. Where the two bind by over about 90 kJ/mol, most of the precursor can be held as their complex, and reacts more slowly than this. It's the forward rate alone, in the high-pressure limit, so a small molecule at a reactor's pressure can be far slower, and a surface far faster. The rates aren't checked against measurements, and an error of 10 kJ/mol changes one 8-fold at 300 °C. The methods share their entropies, whose error can be tenfold too, and isn't in the spread.", "200 °C": {"log10_of_the_rate_per_s": {"ωB97M-V": -7.3, "PBE0-D3(BJ)": -5.9, "r²SCAN-D4": -5.3, "ωB97M(2)": -7.5}, "spread_across_methods_in_powers_of_ten": 2.2, "in_ωB97M-V": {"set_by": "the saddle", "ΔH_kJ_per_mol": 78, "log10_of_the_prefactor_of_exp(−ΔH/RT)_per_s": 1.3}}, "300 °C": {"log10_of_the_rate_per_s": {"ωB97M-V": -5.7, "PBE0-D3(BJ)": -4.5, "r²SCAN-D4": -4.0, "ωB97M(2)": -5.8}, "spread_across_methods_in_powers_of_ten": 1.8, "in_ωB97M-V": {"set_by": "the saddle", "ΔH_kJ_per_mol": 79, "log10_of_the_prefactor_of_exp(−ΔH/RT)_per_s": 1.6}}, "400 °C": {"log10_of_the_rate_per_s": {"ωB97M-V": -4.5, "PBE0-D3(BJ)": -3.5, "r²SCAN-D4": -3.1, "ωB97M(2)": -4.6}, "spread_across_methods_in_powers_of_ten": 1.5, "in_ωB97M-V": {"set_by": "the saddle", "ΔH_kJ_per_mol": 80, "log10_of_the_prefactor_of_exp(−ΔH/RT)_per_s": 1.7}}}, "species": [{"species": "Sb(NEt2)3", "name": "tris(diethylamido)antimony", "formula": "C12H30N3Sb", "spin": "singlet", "starts_relaxed": {"by the learned potential": 52, "by DFT, until clearly higher": 2}, "in_PBE0-D3(BJ)": {"bonds_to_the_centre": [{"ligand": "NEt2", "count": 1, "distances_Å": {"Sb–N": 2.041}, "bond_order": 0.8, "relaxed_force_constant_N_per_m": 249, "ligand's_intrinsic_charge_e": -0.36}, {"ligand": "NEt2", "count": 1, "distances_Å": {"Sb–N": 2.028}, "bond_order": 0.84, "relaxed_force_constant_N_per_m": 259, "ligand's_intrinsic_charge_e": -0.36}, {"ligand": "NEt2", "count": 1, "distances_Å": {"Sb–N": 2.017}, "bond_order": 0.84, "relaxed_force_constant_N_per_m": 286, "ligand's_intrinsic_charge_e": -0.36}], "angles_degrees": {"N–Sb–N": [92, 93, 106]}, "centre's_charge_e": {"intrinsic": 1.09, "Bader": 1.61}, "dipole_moment_D": 0.22, "highest_filled_level_eV": -5.71, "orbital_gap_eV": 5.48, "zero_point_energy_kJ_per_mol": 1093.8, "entropy_at_298_K_J_per_mol_K": 663, "strongest_harmonic_infrared_bands_[cm⁻¹,km/mol]": [[1038, 212], [2973, 130], [3045, 199], [3119, 220], [3126, 150]], "atoms_Å": "Sb 0.000 0.000 0.000; C 3.561 1.702 1.700; C 2.441 1.600 0.677; N 1.963 0.241 0.503; C 2.901 -0.680 -0.112; C 3.368 -0.317 -1.516; H 3.244 1.286 2.658; H 4.457 1.166 1.379; H 3.841 2.746 1.852; H 1.598 2.206 1.016; H 2.780 2.049 -0.269; H 3.776 -0.790 0.540; H 2.425 -1.664 -0.139; H 2.520 -0.230 -2.200; H 3.911 0.629 -1.535; H 4.037 -1.088 -1.905; C -2.331 -2.674 1.250; C -1.146 -2.705 0.294; N -0.007 -1.905 0.695; C 0.663 -2.305 1.914; C 1.297 -3.685 1.830; H -3.154 -3.280 0.864; H -2.691 -1.651 1.385; H -2.066 -3.067 2.234; H -0.832 -3.745 0.139; H -1.476 -2.351 -0.689; H -0.013 -2.278 2.781; H 1.444 -1.567 2.112; H 1.982 -3.746 0.982; H 0.551 -4.474 1.719; H 1.861 -3.895 2.742; C -1.093 0.438 3.863; C -0.136 1.075 2.866; N -0.645 1.162 1.517; C -1.798 2.006 1.299; C -1.526 3.490 1.497; H -2.003 1.028 3.988; H -1.384 -0.561 3.533; H -0.621 0.352 4.843; H 0.792 0.499 2.832; H 0.149 2.072 3.231; H -2.638 1.706 1.943; H -2.147 1.847 0.273; H -0.731 3.827 0.829; H -2.424 4.076 1.289; H -1.221 3.710 2.522"}}, {"species": "NH3", "name": "ammonia", "formula": "H3N", "smiles": "N", "spin": "singlet"}, {"species": "Sb(NH2)(NEt2)2", "name": "amidobis(diethylamido)antimony", "formula": "C8H22N3Sb", "spin": "singlet", "starts_relaxed": {"by the learned potential": 76, "by DFT, until clearly higher": 2}, "in_PBE0-D3(BJ)": {"bonds_to_the_centre": [{"ligand": "NH2", "count": 1, "distances_Å": {"Sb–N": 2.037}, "bond_order": 0.84, "relaxed_force_constant_N_per_m": 252, "ligand's_intrinsic_charge_e": -0.37}, {"ligand": "NEt2", "count": 2, "distances_Å": {"Sb–N": 2.024}, "bond_order": 0.84, "relaxed_force_constant_N_per_m": 262, "ligand's_intrinsic_charge_e": -0.37}], "angles_degrees": {"N–Sb–N": [91, 109]}, "centre's_charge_e": {"intrinsic": 1.1, "Bader": 1.6}, "dipole_moment_D": 0.44, "highest_filled_level_eV": -5.7, "orbital_gap_eV": 5.24, "zero_point_energy_kJ_per_mol": 796.2, "entropy_at_298_K_J_per_mol_K": 564, "strongest_harmonic_infrared_bands_[cm⁻¹,km/mol]": [[1037, 86], [1234, 109], [3047, 116], [3118, 113], [3124, 101]], "atoms_Å": "Sb 0.000 0.000 0.000; N 1.119 0.870 1.463; H 1.792 1.524 1.082; H 1.629 0.176 1.996; C -1.796 -3.279 1.915; C -1.864 -2.117 0.937; N -1.141 -0.944 1.380; C -1.652 -0.279 2.561; C -3.078 0.239 2.443; H -2.278 -3.036 2.864; H -0.757 -3.544 2.122; H -2.303 -4.155 1.504; H -2.920 -1.893 0.724; H -1.433 -2.439 -0.019; H -0.977 0.550 2.787; H -1.587 -0.957 3.422; H -3.799 -0.571 2.314; H -3.176 0.914 1.591; H -3.358 0.785 3.346; C -0.565 4.156 0.192; C -1.164 2.801 0.537; N -0.856 1.780 -0.442; C -1.607 1.838 -1.678; C -3.065 1.411 -1.567; H 0.523 4.088 0.134; H -0.928 4.530 -0.768; H -0.824 4.896 0.953; H -0.765 2.481 1.502; H -2.249 2.908 0.669; H -1.556 2.852 -2.092; H -1.108 1.196 -2.414; H -3.613 2.032 -0.856; H -3.138 0.374 -1.228; H -3.569 1.491 -2.533"}}, {"species": "HNEt2", "name": "diethylamine", "formula": "C4H11N", "smiles": "CCNCC", "spin": "singlet"}], "run_times": ["search over shapes, conformers and spins, with the learned potential OrbMol-v2, 4 runs (4 to 46 atoms): 11 to 1,111 s each on 4 vCPUs (AMD EPYC).", "PBE0-D3(BJ) relaxations and vibrations, in the DFT code, 2 runs (34 to 46 atoms): 475 to 776 s each on 16 vCPUs (AMD EPYC).", "single points in four functionals, with PBE0's charges and bond orders, in the DFT code, 2 runs (34 to 46 atoms): 227 to 361 s each on 16 vCPUs (AMD EPYC).", "PBE0-D3(BJ) relaxations and vibrations, in the DFT code, 2 runs (4 to 16 atoms): 7 to 40 s each on 4 vCPUs (AMD EPYC).", "single points in four functionals, with PBE0's charges and bond orders, in the DFT code, 2 runs (4 to 16 atoms): 15 to 66 s each on 4 vCPUs (AMD EPYC).", "PBE0 single points without and with spin–orbit coupling, in the DFT code, 3 runs (34 to 50 atoms): 26 to 36 s each on 16 vCPUs (AMD EPYC).", "CCSD(T) in a triple-zeta basis, and MP2 in a quadruple-zeta one, in the DFT code, 2 runs (34 to 46 atoms): 57 to 233 s each on one H200.", "PBE0 single points without and with spin–orbit coupling, in the DFT code, 2 runs (4 to 16 atoms): 3 to 6 s each on 4 vCPUs (AMD EPYC).", "CCSD(T) in a triple-zeta basis, and MP2 in a quadruple-zeta one, in the DFT code (4 atoms): 3 s on 4 vCPUs (AMD EPYC).", "CCSD(T) in a triple-zeta basis, and MP2 in a quadruple-zeta one, in the DFT code (16 atoms): 30 s on 16 vCPUs (AMD EPYC).", "search for the saddle point, with the learned potential OrbMol-v2 (50 atoms): 2,746 s on 4 vCPUs (AMD EPYC).", "PBE0-D3(BJ) saddle search and vibrations, in the DFT code (50 atoms): 500 s on 32 vCPUs (AMD EPYC).", "single points in four functionals, with PBE0's charges and bond orders, in the DFT code (50 atoms): 336 s on 32 vCPUs (AMD EPYC)."]}